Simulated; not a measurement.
{"formula": "Rb2C3O3N3H", "space_group": "Cmcm", "property": "Bader charges", "method": {"name": "r²SCAN, with Bader's analysis of the density", "program": "our DFT code", "known_error": "In our tests on over 100 crystals, our DFT code's and VASP's mean charges of an element differed by 0.01 e in the median, and by about 0.3 e at most, in perchlorates, where our DFT code's match a calculation with all the electrons."}, "notes": ["Sites are numbered by element in the order of the structure's list, and are given only where an element's atoms differ by 0.05 e or more.", "A Bader charge is not an oxidation state: in a salt it's usually smaller, and in an alloy it also counts how the atoms share the space.", "Our own script averages the atoms' charges, and gives any maximum of the density on a bond between two like atoms of a non-metal or metalloid to those atoms.", "The remaining notes are on the crystal's structure and ground state.", "The gap in r²SCAN is typically 20 to 30% too narrow, by our tests."], "values": {"mean_charges_e": {"Rb": 0.89, "C": 1.88, "O": -1.32, "N": -1.32, "H": 0.51}, "charges_of_unlike_sites_e": {"C1": 1.8, "C2": 1.92}, "mean_basin_volumes_Å3": {"Rb": 25.4, "C": 4.5, "O": 16.7, "N": 15.8, "H": 2.3}}, "structure": {"cell": {"a": 13.459, "b": 6.716, "c": 7.272}, "sites": [["Rb", "8e", 0.1768, 0, 0], ["C", "4c", 0, 0.2488, 0.25], ["C", "8g", 0.0901, 0.5421, 0.25], ["O", "4c", 0, 0.0594, 0.25], ["O", "8g", 0.1679, 0.6456, 0.25], ["N", "4c", 0, 0.6402, 0.25], ["N", "8g", 0.0901, 0.3427, 0.25], ["H", "4c", 0, 0.792, 0.25]], "relaxed_in": "r²SCAN", "starting_structure": "a calculated one from the Open Quantum Materials Database"}, "ground_state": {"method": "r²SCAN", "program": "our DFT code", "energy_above_hull_meV_per_atom": 0, "magnetic_order": "none"}, "run_times": {"this_property": ["Our DFT code, r²SCAN single point with Bader charges (24 atoms, 135 k-points): 12 s on 16 vCPUs (Intel Xeon)."]}}